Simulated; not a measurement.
{"formula": "Ni3Zn", "space_group": "I4/mmm", "property": "optical response and colour of a metal", "method": {"name": "r²SCAN", "program": "dft", "known_error": "In our tests on 21 metals, its reflectance near 633 nm missed the measured one by 4 percentage points in the median, but by 19 to 28 in copper, TiN and AuAl₂, and in an earlier test by 38 in VN."}, "notes": ["The spectrum is that of independent particles, without local fields or spin–orbit coupling. The free electrons' damping isn't calculated, but taken as 0.1 eV. The transitions between bands are smeared by 0.1 eV, and their lifetimes, which would smooth peaks and dips, are left out.", "A reflectance is a flat surface's at normal incidence, and the colour is that of its mirror reflection in daylight. They and ε are means over polarisations. The film is free-standing and has that mean ε, and the sunlight is AM1.5G. The sphere is far smaller than the wavelength, and a value for a range is a mean over photon energy.", "These are the figures of the magnetic order that is given, and can change much with that order. The plasma energy and colour can be far off if the moments are false.", "The lowest plasmon is taken as the first energy at which ε₁ rises through zero with an ε₂ under 2, or under 5 if that zero is sharp. The strongest peak of energy loss can lie far higher. Over 8 eV ε₁ often grazes zero, so the plasmon can be many eV wide, and another zero could have counted. Its energy hasn't been tested against measurement.", "The remaining notes are on the crystal's structure and ground state.", "r²SCAN can give a metal moments that are too large, or that the real one lacks, and can choose the wrong order."], "values": {"unscreened_plasma_energy_of_free_electrons_eV": 5.6, "least_unscreened_plasma_energy_over_polarisations_eV": 5.36, "polarisation_of_plasmon_and_onset": "along c", "lowest_plasmon_eV": 10.97, "interband_onset_eV": null, "reflectance_percent": {"450 nm": 61, "550 nm": 69, "633 nm": 70, "650 nm": 70}, "permittivity_at_633_nm": {"ε1": -14, "ε2": 22}, "interband_ε2": {"0.5 eV": 48, "0.75 eV": 49, "1 eV": 44, "1.25 eV": 45, "1.5 eV": 34, "2 eV": 20, "3 eV": 8.9, "5 eV": 7.4}, "plasmonic_quality_−ε1/ε2_at_633_nm": 0.67, "colour_CIELAB": {"L*": 86, "a*": -1, "b*": 6, "C*": 6}, "sunlight_absorbed_by_an_opaque_piece_percent": 31, "daylight_through_a_10_nm_film_percent": 23, "width_of_hyperbolic_range_eV": 0.0, "absorption_of_a_small_sphere_in_water_um2_per_um3": {"400 to 700 nm": 18, "700 to 1350 nm": 3.5}, "mean_interband_ε2_from_800_to_2500_nm": 44}, "structure": {"cell": {"a": 3.575, "c": 6.904}, "sites": [["Ni", "2a", 0, 0, 0], ["Ni", "4d", 0, 0.5, 0.25], ["Zn", "2b", 0, 0, 0.5]], "relaxed_in": "r²SCAN", "starting_structure": "a calculated one from the Materials Project"}, "ground_state": {"method": "r²SCAN", "program": "dft", "energy_above_hull_meV_per_atom": 20, "magnetic_order": "ferromagnetic"}, "notes_on_the_results": {"notes": ["The free electrons' plasma energy is 5.60 eV (5.4 across c and 6.1 along c). The plasmon is given for light polarised along c, where the crystal conducts best. That polarisation's ε₁ first rises through zero at 4.57 eV, but with an ε₂ of 5.9 that is too damped to count as a plasmon. The lowest zero that is sharp, or has little loss, is the plasmon at 10.97 eV.", "Up to 8 eV, the mean ε₂ of the transitions between bands has a local peak of 7.9 at 5.2 eV. For light polarised along c, the ε₂ of the transitions between bands is already over 1 at 0.3 eV, the lowest energy that is looked at, so no onset is given. A clear window, in which it stays under 1 just above the plasmon, is looked for only where the plasmon lies under 5 eV.", "The absorption of a small sphere of it in water has no strong, clear peak between 0.5 and 5 eV, but rises to 61 μm² per μm³ by 5 eV. The sphere's plasmon needs ε₁ near −3.5 and a small ε₂.", "From 4.57 eV to 5.15 eV, ε₁ is negative for one polarisation and positive for another. But to count as hyperbolic it has to be larger in size than ε₂ in both, and no such range is 0.05 eV wide. Within that stretch it comes nearest at 4.95 eV, where ε is −0.59 + 7.3i across c and 0.59 + 7.4i along c."]}, "run_times": {"this_property": ["r²SCAN single point with independent-particle optics (4 atoms, 4,800 k-points, 66 bands, k·p interpolation between the k-points, spin-polarised): 2.6 min on 4 vCPUs (AMD EPYC)."]}}